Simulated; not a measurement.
{"formula": "La2Pd6Sb3", "space_group": "P-62m", "property": "relaxed structure and formation energy", "method": {"name": "r²SCAN", "program": "dft", "known_error": "On compounds other than oxides and halides in our tests, it missed measured formation enthalpies by 0.06 eV per atom and volumes by 1.6% on average. Its competing phases and elements may have used any of our builds. Put on one zero, their energies agreed within 0.13 meV per atom in nine of ten, but about one magnetic run in fifty ended in another state."}, "notes": ["A learned potential took the relaxation's first steps, and DFT finished it. No distortion of lower symmetry was looked for, except any that an order of spins or orbitals brings, so the crystal may be unstable against one.", "The values with spin–orbit coupling rest on a further run, with no atom moved. All the others leave it out.", "The hull is built from a list of measured and predicted phases of these elements, in the same method. Most of those were relaxed by a learned potential and then loosely by DFT, which in a few left the potential's cell as it was.", "In our tests the cohesive energies of 22 transition metals missed by 0.4 eV per atom on average, and a compound carries its elements' errors in proportion.", "The states at the Fermi level are averaged over about 0.1 eV.", "A label such as Pd1 counts that element's sites, in the structure's order.", "The formation energy is relative to double hcp La, fcc Pd (ferromagnetic in r²SCAN, unlike the real metal; the moments lower that metal by about 10 meV per Pd atom) and rhombohedral Sb.", "Our list of phases has no other structure of this formula, so none was compared."], "values": {"formation_energy_eV_per_atom": -0.813, "energy_above_hull_meV_per_atom": 76, "cohesive_energy_eV_per_atom": 4.46, "band_gap_eV": 0.0, "states_at_fermi_level_per_eV_per_atom": 0.35, "unenhanced_sommerfeld_coefficient_mJ_per_K2_per_mol_of_atoms": 0.83, "density_g_per_cm3": 8.88, "volume_Å3_per_atom": 21.79, "magnetic_order": "none", "formation_energy_with_spin_orbit_eV_per_atom": -0.808, "band_gap_with_spin_orbit_eV": 0.0, "states_at_fermi_level_with_spin_orbit_per_eV_per_atom": 0.35, "dimensions_of_bonding": 3, "is_polar": false, "nearest_neighbours_Å": {"Pd–Sb": 2.61, "La–Pd": 3.23}, "neighbours": {"La": "9 Pd (3 at 3.23 and 6 at 3.57 Å) and 6 Sb at 3.37 Å", "Pd1": "2 Sb at 2.62 Å, 6 Pd (2 at 2.72 and 4 at 3.07 Å) and 2 La at 3.23 Å", "Pd2": "3 Sb (1 at 2.61 and 2 at 2.63 Å), 4 Pd at 3.07 Å and 4 La at 3.57 Å", "Sb": "5 Pd (1 at 2.61, 2 at 2.62 and 2 at 2.63 Å) and 4 La at 3.37 Å"}, "lowest_mixture_of_other_formulas": [{"formula": "La2Pd9Sb3", "space_group": "Cmcm", "share_of_atoms": 0.509, "formation_energy_eV_per_atom": -0.771, "structure_is_by_analogy": true}, {"formula": "LaPd3Sb2", "space_group": "C2/m", "share_of_atoms": 0.327, "formation_energy_eV_per_atom": -0.881, "structure_is_from": "Alexandria"}, {"formula": "LaPdSb", "space_group": "P6_3/mmc", "share_of_atoms": 0.164, "formation_energy_eV_per_atom": -1.268, "structure_is_from": "the Materials Project"}], "energy_above_that_mixture_meV_per_atom": 76}, "structure": {"cell": {"a": 7.793, "c": 4.557}, "sites": [["La", "2c", "1/3", "2/3", 0], ["Pd", "3f", 0.2018, 0, 0], ["Pd", "3g", 0.7019, 0, 0.5], ["Sb", "3g", 0.3671, 0, 0.5]], "relaxed_in": "r²SCAN", "before_relaxation": {"source": "a guess, made by putting other elements into a known structure and scaling its cell", "space_group": "P-62m", "cell": {"a": 7.829, "c": 4.546}, "sites": [["La", "2c", "1/3", "2/3", 0], ["Pd", "3f", 0.2088, 0, 0], ["Pd", "3g", 0.6994, 0, 0.5], ["Sb", "3g", 0.3675, 0, 0.5]]}}, "notes_on_the_results": {"notes": ["No lower state came from starting with parallel spins."]}, "run_times": {"relaxation_and_ground_state": ["The learned potential PET-MAD, first guess at the structure, which DFT may not use (11 atoms): 12 s on 4 vCPUs (AMD EPYC).", "r²SCAN single point, 5 runs (11 atoms): from 20 s (200 k-points, light settings) to 46 s (539 k-points) on 4 vCPUs (Intel Xeon), summing to 2.8 min.", "r²SCAN relaxation (11 atoms, 200 k-points, 5 steps): 26 s on 16 vCPUs (Intel Xeon).", "r²SCAN single point with band energies (11 atoms, 225 k-points, bands at 116 k-points): 32 s on 16 vCPUs (Intel Xeon).", "r²SCAN single point with density of states (11 atoms, 112 k-points, 896-point k-mesh for the density of states): 31 s on 4 vCPUs (Intel Xeon).", "r²SCAN+SOC single point with density of states (11 atoms, 112 k-points, 896-point k-mesh for the density of states): 56 s on 16 vCPUs (Intel Xeon).", "Together these used 44 vCPU-minutes."]}}